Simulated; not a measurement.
{"film": "NiSi2", "face": "NiSi₂(111)", "precursor": "Ni(EtCp)2", "co_reactants": ["SiH3Cl"], "abbreviations": {"EtCpH": "1-ethylcyclopentadiene, C7H10", "EtCp": "ethylcyclopentadienyl, C7H9"}, "about": "A calculated cycle of thermal atomic layer deposition (ALD), in growth on one face of the film itself, so it says nothing of nucleation on another material. Its values are calculated, and use a measurement only where they say so. The precursor and the process may never have been tried, and volatility wasn't calculated. * marks an adsorbed species, (g) a gas and (s) a solid. Formulas show which atoms are joined, and no multiple bonds.", "caveat": "In rev-vdW-DF2's tests of this slab with Cl, CO and an adatom, a finer k-mesh than the energies' moved an energy of adsorption by up to 0.02 eV (2.5%), a wider cell (where the site was the same) by 0.009 eV (1.1%), and more held layers by 0.01 eV (1.2%), where the percentages are of those energies' mean size.", "series": ["Thermal ALD on NiSi₂(111) with SiH3Cl, in which the metal's precursor changes", "Thermal ALD on NiSi₂(111) from Ni(EtCp)2, in which the co-reactant changes", "Thermal ALD from Ni(EtCp)2 and SiH3Cl, in which the film or its face changes"], "conditions": "Ni(EtCp)2 at 10 Pa for 2 s, then SiH3Cl at 100 Pa for 10 s, each followed by 5 s in vacuum.", "method": {"slab": "The slab was cut from the crystal at rev-vdW-DF2's lattice (a = 5.437 Å), and is 10.9 Å thick, with its lowest 50% of atoms held and Si outermost. In rev-vdW-DF2 it had the lowest surface energy of 18 endings of 9 low-index faces that aren't polar, each in its smallest cell, at chemical potentials midway between those of the film's equilibria with its two neighbouring solids.", "dft": "Plane-wave PAW DFT in our DFT code. Each adsorbed fragment and each step was calculated alone on a slab about 11 to 14 Å wide. Learned potentials proposed poses and paths, and rev-vdW-DF2 gave the structures and the adsorbates' harmonic vibrations. r²SCAN+rVV10, optB88-vdW and RPBE are single points on those. optB88-vdW is close kin to rev-vdW-DF2, so their agreement shows little. RPBE has no dispersion, and can leave a molecule unbound on those structures, which acts as a false barrier to its landing, so its kinetics means little for bulky precursors.", "network": "The steps were listed by rule: the loss of each ligand, the scissions of small fragments, chosen transfers of H and of ligands, and the ways to volatile products. A step outside that list may be faster. A metal complex or silane that any of our cycles doses is taken only in the pose in which it lands, even where a step makes it on the face. Some have a form that is lower by 0.2 to about 2 eV, so such a step can be far too slow. A larger ligand breaks down only by the one or two routes that a rough search with the learned potential PET-MAD found easiest, and takes H in one order. That choice matters: for one Ru precursor, adding other cycles' carbon fragments cut the growth 7 to 600 times, and the precursor's own deposition thousands of times.", "rates": "Harmonic transition-state theory, on the adsorbates' own modes less a saddle's lowest, with those under 50 cm⁻¹ raised to that, and ideal gases with their full entropy. There's no tunnelling, and equivalent paths count once. Diffusion and a molecule's landing in its adsorbed state are assumed to have no barrier. An atom joins or leaves a solid, with no barrier, as a bare adatom. On a flat face a lone one usually lies well above the solid, so the last ligand may leave more easily at a real step or island. A metal atom can also do so with one of the face's O, as at a kink, and in a further run with one halogen. Either can give etching, which may or may not be real. Where DFT's layers of a compound film's own elements, or of Al or Zn, gather into islands, atoms also pass straight between those and the solids, which can speed etching as well as growth, though a step's values are a lone adatom's. Other atoms first have to leave theirs.", "simulation": "Our own mean-field rate equations, with 15 sites a nm² and nothing fitted to measurements, ran from the clean face for up to 100 cycles. Residues can go on building up for thousands, so even a growth that isn't marked as still changing may later fall, or stop. By-products never return, one with a metal, Si or B but no C or H leaves no faster than its vapour pressure in that functional allows (where it isn't also a reactant, and the calculated solids and 100 Pa of O2 can make it up; RPBE's is often many powers of ten above the others', and can give false etching), and the face keeps its structure. In a cycle, residues stay on top and block the face, and a solid that their chemical potentials favour is only noted. The precursor was also run by itself, on the steps that all its cycles on this face share, and once more with its metal's carbides, nitrides, oxides and phosphides free to grow and one atomic layer of the film within reach. Any carbon of its own can also become graphite, with no barrier, in a third such run, and in no other. In those three its own O, and its N except on a nitride, are crowded as its other fragments are. No other solid has a surface of its own, so the model can miss the growth of an oxide that ends a real window. The cycles ended sooner only where they repeated exactly, or were very slow to integrate. Any others are marked as still changing if their deposit varied by over 5% plus 0.005 atoms a nm² in the last 30, unless they swing. A swing's mean can depend on the time steps. The metal and each calculated compound of the film's two elements can grow, with no barrier to nucleation or to mixing, though a bare metal atom reaches a compound only through its pure solid, and one atomic layer of the earlier film can react in each cycle, or in the whole of a reactant's run by itself. Many windows rest on that depth. Si or B that nothing takes up stays adsorbed, so its dose limits itself by assumption. Bare foreign adatoms that are under 1e-20 a site name no solid, unless the face also holds islands of them, or bare carbon chains.", "crowding": "A fragment's binding weakens as in DFT's layers of it, or of one with the same two or more atoms other than H, and steeply beyond the densest, which a small cell can make too sharp for a large ligand. Any other, and NH3, is raised by the layer's spreading pressure times its van der Waals footprint, and if it's volatile by at most its binding. Any attraction in DFT's layers is left out, unless single atoms gather into islands. A gas with a calculated vapour pressure counts as volatile above 1e-4 Pa, a sharp switch that can itself start or stop the growth. Only this cycle's own layers lend their curves, so another cycle on this face may crowd the same fragment differently. A molecule that may lie on top of the layer takes almost no room, so one that evaporates slowly can pile up past a layer. A metal complex's saddle is raised as its reactants are, and any other by the mean of its two sides. There are no hydrogen bonds between unlike species, so NH3 and H2O are hindered too much. In 5678 of our rev-vdW-DF2 calculations of a fragment or a saddle in a layer of another, made after this rule was chosen, the mean rise was 0.52 eV, and 0.80 eV by this rule, whose mean error was 0.50 eV (77% of the rises' mean size). 40% of those layers were of O, CO, Cl or F, and 75% on pure metals. A full layer can jam, since a step's products need their whole size in it, which can give a false lack of growth. Growth can be very sensitive to those sizes: making one residue 7% smaller cut one cycle's a hundredfold, and giving fragments that differ only in H their own sizes, in place of one, moved some onsets by over 200 K, in several functionals alike. The model also assumes that H crowds only H, that bare metal atoms crowd only each other, that a co-reactant's own O, N, halogen, Si, B, Al or Zn species crowd only each other (but for O beside a halide or oxide precursor), and that all the rest crowd each other. In DFT's layers those groups do crowd each other. The assumption stands in for a real layer's defects and for reactions on top of it, so the groups' amounts can add up to more than a real face holds. One further run has a single group. Where a layer was calculated in two cells, and its lone fragment binds more strongly in the wider one than in the narrower, that gain is left out, as is any smaller repulsion."}, "checks_against_measurements": ["This model missed our pass mark against published processes (70% of each outcome right, and temperatures within 50 K, better than guessing their median and 75% in order). So did an earlier version, whose cases guided its changes. It ran at its own doses, on flat faces, and is fitted to no case, but wasn't built blind to any. Growth counted, self-limited or not, at any temperature that the paper tried, unless one foreign solid stayed favoured. The figures are rev-vdW-DF2's. Its new cases are too few for a pass. Of 6 processes that grew the metal, it grew it in 3, but all of those are just old cases with one more dose. In 6 that grew an oxide or a nitride, it grew no metal, but nothing else either. For 7 precursors, its temperatures of decomposition were a mean 219 K from the published ones (42% of the absolute temperature; +162 K with its sign), or 120 K (23%; +40 K) if their carbon can become graphite, against 85 K for guessing their median. Many of the published ones are only upper bounds, and one is disputed. On the old cases, which are no test of the changes, it grew the metal in 19 of the 24 that did (RPBE in 4, and rev-vdW-DF2 in 2 if every adsorbate crowds every other), and wrongly in 3 of the 11 that didn't. It was off by 78 K (16%; +58 K) in 18 lowest reported temperatures of growth, against 47 K for guessing, and by 267 K (50%; +255 K) in 8 of decomposition, or 126 K (24%; +37 K) with graphite, against 86 K. Temperatures outside 50 to 650 °C count as those ends, and without graphite 9 of the 15 precursors didn't decompose below 650 °C. Most of the processes that grew the metal burn the ligands of Ru, Rh or Ir, and none confirms the model's growth from a chloride, or of a silicide or an aluminide.", "Against the tabulated enthalpies of 26 whole reactions of 12 precursors (halides, carbonyls and RuO₄), for each molecule of precursor, the mean absolute error was 1.57 eV (47% of the mean size) in rev-vdW-DF2, 1.59 (47%) in r²SCAN+rVV10, 1.94 (57%) in optB88-vdW and 1.76 (52%) in RPBE. Every one was too far uphill in every method, so the methods' spread doesn't show this error. VASP repeated three of them in all but RPBE, and was a further 0.05 to 0.36 eV uphill (2% to 13% of the error). In rev-vdW-DF2, 93 differences between them of over 0.3 eV (5.1 on average) were 15% off, and 95% had the right sign. So rev-vdW-DF2 missed our pass mark (0.5 eV and 15%). For 3 that burn two precursors' ligands, the mean absolute error was 5.53 eV (8.9% of the mean size) in rev-vdW-DF2, 4.46 (7.1%) in r²SCAN+rVV10, 5.67 (9.1%) in optB88-vdW and 4.88 (7.8%) in RPBE. So rev-vdW-DF2 missed our pass mark (the same).", "Against 15 barriers of small molecules on Ru, Rh, Ir and NiAl, derived from measurements (three are those of functionals that match molecular beams, one of them RPBE), the mean absolute error was 0.41 eV (46% of the mean size) in rev-vdW-DF2, 0.50 (55%) in r²SCAN+rVV10, 0.35 (39%) in optB88-vdW and 0.16 (18%) in RPBE. On average rev-vdW-DF2 put the 7 from the gas 0.56 eV (77%) too low, the 5 splittings on the surface 0.29 eV (31%) too low and the 3 recombinations 0.28 eV (22%) too high. In rev-vdW-DF2, 29 differences between them of over 0.2 eV (0.87 on average) were 58% off, and 86% had the right sign. So rev-vdW-DF2 missed our pass mark (0.2 eV and 25%, with differences under 50% off and 85% right in sign). RPBE met it. Trends between faces are barely tested. No measured case had a halogen, a precursor or a large ligand, or was on Mo or a silicide.", "Against 9 binding energies of H, O and small molecules on Ru, Rh and Ir, derived from measurements, the mean absolute error was 0.33 eV (29% of the mean size) in rev-vdW-DF2, 0.49 (43%) in r²SCAN+rVV10, 0.33 (29%) in optB88-vdW and 0.29 (25%) in RPBE. In rev-vdW-DF2, all of them were too strong. RPBE's error is mostly that of NH₃ and two alkanes, which it binds too weakly or not at all. In rev-vdW-DF2, 7 differences between them of over 0.2 eV (0.61 on average) were 25% off, and 100% had the right sign. So rev-vdW-DF2 missed our pass mark (0.2 eV and 25%, with differences under 50% off and 85% right in sign). Trends between faces are barely tested. No measured case had a halogen, a precursor or a large ligand, or was on Mo or a compound."], "this_network": {"fragments": 80, "steps": {"with a saddle": 99, "with no saddle on their lowest proposed path": 3, "with an estimated top": 3, "dropped, since a fragment of theirs falls apart by itself": 1}, "layers": 13}, "how_steps_are_given": "Each functional's list is the reaction energy and the barrier (electronic, in eV), and log10 of the rate constant per second at 200, 300 and 400 °C. All are for the bare face, and count from reactants that lie apart, so crowding changes them. A rate is the constant times each reactant's coverage, and a landing's is for one site at its dose's pressure. The bonds and the prefactor are rev-vdW-DF2's, and the prefactor goes with the electronic barrier at 300 °C. The lists of fastest steps rank only scissions, chosen transfers and desorption, and not additions or most other reverse steps, which may be faster.", "cycle": {"simulation": "rev-vdW-DF2's at 150 °C", "outcome": "unlimited growth, off the film's composition", "its last cycle's balance for each Ni atom, to two figures, without traces but with side reactions, which an endless supply of gas can make huge": "0.038 Ni2Si(s) + Ni(EtCp)2(g) → 0.014 Ni3Si(s) + 0.93 Ni(s) + 2 cyclo[C(CHCH3)CHCHCHCH](g) + H2(g)", "route": "One closed route along that cycle's net flows, for one unit of Ni. Others run beside it, so its net reaction needn't be the balance. On balance this route takes up no SiH3Cl.", "net": {"reaction": "Ni(EtCp)2(g) → Ni(s) + 2 cyclo[C(CHCH3)CHCHCHCH](g) + H2(g)", "electronic energy, and free energy at 200, 300 and 400 °C with each gas at 1 bar, in eV": {"rev-vdW-DF2": [1.43, -0.26, -0.55, -0.84], "r²SCAN+rVV10": [2.06, 0.37, 0.08, -0.21], "optB88-vdW": [1.38, -0.32, -0.61, -0.9], "RPBE": [1.06, -0.63, -0.93, -1.22]}, "agreement": "The functionals disagree on the sign at 300 °C, where they differ by up to 1.01 eV, or 186% of its mean size.", "by_other_methods": {"about": "Enthalpy at 298 K, partly from measurement. The gases and the solid's free atoms are in each method, in Gaussians, with rev-vdW-DF2's vibrations. The atoms condense by their elements' measured enthalpies of sublimation (CRC Handbook, 2000), and a compound forms from its elements in rev-vdW-DF2. It has no spin–orbit coupling, whose lowering of a heavy atom would put deposition further downhill. No rate or simulation uses it. Against the tabulated enthalpies of 12 reductions of gaseous halides and oxides by H₂, the mean absolute error was 0.46 eV (20% of the mean size) in ωB97M-V, 0.55 (23%) in ωB97M(2) and 0.35 (15%) in CCSD(T). So ωB97M-V missed our pass mark (0.5 eV and 15%). On the 26 reactions by which the slabs' methods were checked, the mean absolute error was 0.72 eV (21% of the mean size) in ωB97M-V, 0.85 (25%) in ωB97M(2) and 0.32 (9.4%) in CCSD(T). On the 3 that burn ligands, the mean absolute error was 1.68 eV (2.7% of the mean size) in ωB97M-V, 1.68 (2.7%) in ωB97M(2) and 0.32 (2.1%) in CCSD(T) (on the 1 that gave a value). No scored case had Rh or Ir. The double hybrid ωB97M(2) can break down on Ni and Co complexes: it gives 4.0 eV for Ni(CO)4 → Ni + 4 CO, over twice CCSD(T)'s 1.9. No scored case had Co.", "enthalpy_at_25_°C_eV": {"ωB97M-V": 1.56, "ωB97M(2)": 2.49}}}, "doses": [{"dose": "Ni(EtCp)2", "sum": "Ni(EtCp)2(g) → Ni(s) + 2 cyclo[C(CHCH3)CHCHCHCH](g) + H2(g)", "steps": [{"step": "Ni(EtCp)2(g) → Ni(EtCp)2*", "rev-vdW-DF2": [-1.56, 0.0, 3.7, 3.7, 3.6], "r²SCAN+rVV10": [-1.45, 0.0, 3.7, 3.7, 3.6], "optB88-vdW": [-1.65, 0.0, 3.7, 3.7, 3.6], "RPBE": [-0.11, 0.0, -3.0, -3.0, -2.9]}, {"step": "Ni(EtCp)2* → Ni(cyclo[C(CHCH3)CHCHCHCH])(EtCp)* + H*", "rev-vdW-DF2": [-1.51, 0.62, 8.2, 9.0, 9.7], "r²SCAN+rVV10": [-1.64, 0.68, 7.5, 8.5, 9.2], "optB88-vdW": [-1.59, 0.62, 8.1, 9.0, 9.7], "RPBE": [-0.67, 0.62, 8.2, 9.1, 9.7], "bonds_at_the_saddle": "C–H 1.62 Å", "log10_prefactor": 14.5}, {"step": "Ni(cyclo[C(CHCH3)CHCHCHCH])(EtCp)* → Ni(EtCp)* + cyclo[C(CHCH3)CHCHCHCH]*", "rev-vdW-DF2": [-0.72, 0.05, 12.0, 12.1, 12.2], "r²SCAN+rVV10": [-0.71, 0.05, 12.0, 12.1, 12.2], "optB88-vdW": [-0.6, 0.04, 12.1, 12.2, 12.3], "RPBE": [-0.84, 0.02, 12.4, 12.4, 12.4], "bonds_at_the_saddle": "Ni–C 2.87 Å", "log10_prefactor": 12.5}, {"step": "Ni(EtCp)* → Ni(cyclo[C(CHCH3)CHCHCHCH])* + H*", "rev-vdW-DF2": [-0.09, 0.93, 5.0, 6.5, 7.6], "r²SCAN+rVV10": [-0.2, 0.99, 4.4, 6.0, 7.2], "optB88-vdW": [-0.13, 0.92, 5.1, 6.6, 7.7], "RPBE": [0.06, 0.94, 4.9, 6.4, 7.5], "bonds_at_the_saddle": "C–H 1.63 Å", "log10_prefactor": 14.7}, {"step": "Ni(cyclo[C(CHCH3)CHCHCHCH])* → Ni* + cyclo[C(CHCH3)CHCHCHCH]*", "rev-vdW-DF2": [0.05, 0.06, 11.7, 11.8, 11.9], "r²SCAN+rVV10": [0.06, 0.09, 11.4, 11.6, 11.7], "optB88-vdW": [0.06, 0.07, 11.7, 11.8, 11.9], "RPBE": [0.02, 0.07, 11.6, 11.7, 11.8], "bonds_at_the_saddle": "Ni–C 2.65 Å", "log10_prefactor": 12.4}, {"step": "cyclo[C(CHCH3)CHCHCHCH]* → cyclo[C(CHCH3)CHCHCHCH](g)", "times": "2", "rev-vdW-DF2": [2.21, 2.21, -4.0, 0.0, 2.8], "r²SCAN+rVV10": [2.45, 2.45, -6.5, -2.1, 1.0], "optB88-vdW": [2.22, 2.22, -4.1, -0.1, 2.7], "RPBE": [0.88, 0.88, 10.2, 11.7, 12.7], "log10_prefactor": 19.4}, {"step": "2 H* → H2*", "rev-vdW-DF2": [0.52, 1.32, 0.0, 2.3, 3.9], "r²SCAN+rVV10": [0.79, 1.58, -2.8, 0.0, 1.9], "optB88-vdW": [0.54, 1.36, -0.5, 1.9, 3.5], "RPBE": [0.45, 1.36, -0.5, 1.9, 3.5], "bonds_at_the_saddle": "H–H 1.08 Å", "log10_prefactor": 13.9}, {"step": "H2* → H2(g)", "rev-vdW-DF2": [0.05, 0.05, 11.3, 11.2, 11.1], "r²SCAN+rVV10": [0.04, 0.04, 11.4, 11.3, 11.2], "optB88-vdW": [0.06, 0.06, 11.1, 11.1, 11.0], "RPBE": [-0.02, 0.0, 12.0, 11.8, 11.6], "log10_prefactor": 11.6}, {"step": "Ni* → Ni(s)", "reaction_energy_eV": {"rev-vdW-DF2": 0.28, "r²SCAN+rVV10": 0.28, "optB88-vdW": 0.23, "RPBE": 0.4}}]}]}, "competing_reactions": {"fastest_steps_of_each_reactant_and_ligand": {"Ni(EtCp)2*": [{"step": "Ni(EtCp)2* → Ni(cyclo[C(CHCH3)CHCHCHCH])(EtCp)* + H*", "values": "as above"}, {"step": "Ni(EtCp)2* → Ni(EtCp)2(g)", "rev-vdW-DF2": [1.56, 1.56, 4.3, 7.1, 8.9], "r²SCAN+rVV10": [1.45, 1.45, 5.4, 8.0, 9.7], "optB88-vdW": [1.65, 1.65, 3.4, 6.2, 8.2], "RPBE": [0.11, 0.11, 13.0, 13.1, 13.1], "log10_prefactor": 20.7}, {"step": "Ni(EtCp)2* → Ni(EtCp)* + (EtCp)*", "note": "Its top isn't a converged saddle, but is held where a learned potential's was.", "rev-vdW-DF2": [-1.87, 0.8, 5.4, 6.8, 7.8], "r²SCAN+rVV10": [-1.85, 0.81, 5.2, 6.7, 7.7], "optB88-vdW": [-1.85, 0.73, 6.1, 7.3, 8.3], "RPBE": [-1.41, 0.77, 5.6, 7.0, 7.9], "log10_prefactor": 13.8}], "SiH3Cl*": [{"step": "SiH3Cl* → SiH3Cl(g)", "rev-vdW-DF2": [0.29, 0.29, 12.4, 12.7, 12.9], "r²SCAN+rVV10": [0.3, 0.3, 12.3, 12.7, 12.9], "optB88-vdW": [0.36, 0.36, 11.6, 12.1, 12.4], "RPBE": [-0.15, 0.0, 13.0, 13.1, 13.1], "log10_prefactor": 15.3}, {"step": "SiH3Cl* → SiH2Cl* + H*", "rev-vdW-DF2": [-0.75, 0.52, 6.8, 7.6, 8.2], "r²SCAN+rVV10": [-0.97, 0.56, 6.4, 7.3, 7.9], "optB88-vdW": [-0.73, 0.57, 6.3, 7.2, 7.9], "RPBE": [-0.64, 0.62, 5.8, 6.8, 7.5], "bonds_at_the_saddle": "Si–H 1.66 Å", "log10_prefactor": 12.2}, {"step": "SiH3Cl* → SiH3* + Cl*", "rev-vdW-DF2": [-0.89, 0.55, 5.9, 6.9, 7.5], "r²SCAN+rVV10": [-1.07, 0.61, 5.3, 6.3, 7.1], "optB88-vdW": [-0.88, 0.62, 5.2, 6.3, 7.0], "RPBE": [-0.76, 0.76, 3.6, 5.0, 5.9], "bonds_at_the_saddle": "Si–Cl 2.26 Å", "log10_prefactor": 11.7}], "(EtCp)*": [{"step": "(EtCp)* → cyclo[C(CHCH3)CHCHCHCH]* + H*", "rev-vdW-DF2": [-0.36, 0.75, 5.7, 6.8, 7.6], "r²SCAN+rVV10": [-0.5, 0.72, 5.9, 7.0, 7.8], "optB88-vdW": [-0.33, 0.8, 5.1, 6.3, 7.2], "RPBE": [-0.09, 0.98, 3.2, 4.7, 5.9], "bonds_at_the_saddle": "C–H 1.56 Å", "log10_prefactor": 13.3}]}, "the_precursor_alone": {"about": "One dose and purge of the precursor on the clean face at 400 °C, in rev-vdW-DF2's simulation.", "gases_given_off_less_taken_up_per_nm2": {"cyclo[C(CHCH3)CHCHCHCH](g)": 1600, "Ni(EtCp)2(g)": -820, "H2(g)": 770, "EtCpH(g)": 52, "cyclo[C(CH2CH3)CH2CH2CH2CH](g)": 0.013}, "left_on_each_nm2": {"Ni*": 16, "cyclo[C(CHCH)CCCHCH]*": 0.065}, "one_of_its_routes": "Ni(EtCp)2(g) → Ni(s) + 2 cyclo[C(CHCH3)CHCHCHCH](g) + H2(g)", "steps": [{"step": "Ni(EtCp)2(g) → Ni(EtCp)2*", "values": "as above"}, {"step": "Ni(EtCp)2* → Ni(cyclo[C(CHCH3)CHCHCHCH])(EtCp)* + H*", "values": "as above"}, {"step": "Ni(cyclo[C(CHCH3)CHCHCHCH])(EtCp)* → Ni(EtCp)* + cyclo[C(CHCH3)CHCHCHCH]*", "values": "as above"}, {"step": "Ni(EtCp)* → Ni(cyclo[C(CHCH3)CHCHCHCH])* + H*", "values": "as above"}, {"step": "Ni(cyclo[C(CHCH3)CHCHCHCH])* → Ni* + cyclo[C(CHCH3)CHCHCHCH]*", "values": "as above"}, {"step": "cyclo[C(CHCH3)CHCHCHCH]* → cyclo[C(CHCH3)CHCHCHCH](g)", "times": "2", "values": "as above"}, {"step": "2 H* → H2*", "values": "as above"}, {"step": "H2* → H2(g)", "values": "as above"}, {"step": "Ni* → Ni(s)", "values": "as above"}]}, "by_thermodynamics": {"about": "Each reactant's most favourable overall reaction by itself or with the film, whatever its rate, among the calculated solids and this network's gases, by rev-vdW-DF2's free energy at 300 °C.", "Ni(EtCp)2": {"reaction": "15 NiSi2(s) + Ni(EtCp)2(g) → 16 NiSi(s) + 14 SiC(s) + 9 H2(g)", "electronic energy, and free energy at 200, 300 and 400 °C with each gas at 1 bar, in eV": {"rev-vdW-DF2": [-9.61, -14.82, -15.48, -16.17], "r²SCAN+rVV10": [-8.69, -13.9, -14.57, -15.25], "optB88-vdW": [-11.06, -16.27, -16.93, -17.62], "RPBE": [-4.65, -9.86, -10.52, -11.21]}, "agreement": "The functionals agree on the sign at 300 °C, where they differ by up to 6.41 eV, or 45% of its mean size."}, "SiH3Cl": {"reaction": "SiH3Cl(g) → 3/4 Si(s) + 1/4 SiCl4(g) + 3/2 H2(g)", "electronic energy, and free energy at 200, 300 and 400 °C with each gas at 1 bar, in eV": {"rev-vdW-DF2": [-0.21, -0.53, -0.59, -0.65], "r²SCAN+rVV10": [-0.18, -0.5, -0.56, -0.62], "optB88-vdW": [-0.17, -0.5, -0.56, -0.62], "RPBE": [-0.01, -0.33, -0.39, -0.45]}, "agreement": "The functionals agree on the sign at 300 °C, where they differ by up to 0.20 eV, or 38% of its mean size."}}, "decomposition_in_the_gas": {"method": "Single points in Gaussian bases in our DFT code, on PBE0-D3(BJ) structures, for the single steps that a search with the learned potential OrbMol-v2 found likeliest. Saddles have transition-state theory's rates, and bonds that break without one a ceiling, from rejoining at every collision. The rates are for 10 Pa of the vapour in 100 Pa of N2, and are forward ones alone, so less is lost where the products rejoin. Surfaces, chains and routes of several steps aren't counted, and can be far faster. Against 5 measured rates of silanes' and aluminium alkyls' eliminations at high pressure, the rates were off by a mean factor of 18.1 in ωB97M-V, 19.8 in PBE0-D3(BJ) and 86.0 in r²SCAN-D4. As free-energy barriers, in ωB97M-V, 8 differences between them of over 0.2 eV (0.68 on average) were 29% off, and 100% had the right sign. So ωB97M-V missed our pass mark (tenfold, with differences under 50% off and 85% right in sign). No transition metal's rate was checked, nor the slowing at low pressure. These rates aren't in the simulation.", "Ni(EtCp)2": {"fastest_at_400_°C": "Ni(EtCp)2 → NiH(EtCp) + cyclo[C(CHCH3)CHCHCHCH]", "log10 of a ceiling on the calculated channels' forward rate per second at 200, 300 and 400 °C": {"ωB97M-V": [-12.8, -8.1, -4.6], "PBE0-D3(BJ)": [-11.4, -7.0, -3.7], "r²SCAN-D4": [-8.5, -4.0, -0.8], "ωB97M(2)": [-11.2, -6.0, -2.4]}}, "SiH3Cl": {"fastest_at_400_°C": "SiH3Cl → SiHCl + H2", "log10 of the calculated channels' forward rate per second at 200, 300 and 400 °C": {"ωB97M-V": [-16.1, -11.2, -7.7], "PBE0-D3(BJ)": [-14.9, -10.2, -6.9], "r²SCAN-D4": [-14.4, -9.8, -6.6], "ωB97M(2)": [-17.2, -12.1, -8.5], "CCSD(T)": [-16.5, -11.5, -8.0]}}}}, "simulated_growth": {"about": "Simulated every 25 °C. Growth is the metal's atoms a nm² in the last cycle, and counts from 0.15. It's unlimited, as in chemical vapour deposition, if it's over 30 or if a dose of the precursor by itself still deposits over a quarter as much after 200 to 1,900 s of it, on the shared steps, which lack any traps or routes that this cycle's add. That deposit may then still be changing, by tenfold or more. What one reactant deposits otherwise is named at about that share, and etching is a net loss of the metal. Such rates assume an endless supply of gas. Self-limited growth needn't be saturated, since the cycle may clear the residues that stop a reactant by itself. A window is where growth is self-limited, the metal's share of the deposit is within 9 at.% of the film's, the precursor doesn't go on depositing with its residues, and no foreign solid is named. One is named only if it's favoured at the end of every dose (in unlimited growth, of the precursor's), among the elements and the incomplete set of compounds, nearly all binary, that were calculated. The face also has to hold over one atom a nm² of each of its foreign elements, even if only in whole ligands, so a solid may be favoured within a window too. Of several, the one that gains most for each of its atoms is named, though another may be more stable. Where the cycles swing, and no solid passes that test in all of them, one that passes it in over half of them is named. Wherever growth passed those tests as self-limited, up to five cycles were also run with the precursor's dose 100 times as long, and likewise with that of any co-reactant with Al or Zn. The precursor's part of a deposit is its metal, and that co-reactant's is all the rest. Unless that part was then under 4.5 atoms a nm², or under 7.5 times the usual growth, whole runs followed with the dose 10 and 100 times as long, and one that swings gives its mean. A rise from one length to the next is steep if each usual dose's length adds over 0.15 atoms a nm², and over a quarter of the usual growth. Growth doesn't count as self-limited where that part passes 45 atoms a nm² (80 for the precursor on a metal, with a co-reactant of Si or B, or with one of Al or Zn where the precursor alone deposits under 0.15) with or after a steep rise, even if it then levels off. Where the hundredfold dose gave under 45, but over 13.5 and over 22.5 times the usual growth, a dose 1,000 times as long was run too, which counts only if its own rise is steep. All those runs start from the clean face, which a longer dose can poison sooner, so a rise can be missed. The amounts are given up to 400 °C, and not for the further runs. All four functionals put every checked deposition from a halide, a carbonyl or RuO4 too far uphill, by about half of its enthalpy's mean size, so a lack of growth, or etching, may be false even where they agree.", "doubt": "Any metal from the precursor by itself grows at this compound face's rates, though it would soon cover the face, so such growth may be false. The precursor's carbon has no sink in the model's main runs, so any that stays shuts the face, and limits the growth by assumption. A lack of deposition by the precursor alone, or a window's upper end, is therefore no sign that it's stable. In the other limit, if its carbon can also become graphite with no barrier, which may be too easy, the precursor alone first goes on depositing at 150 °C in rev-vdW-DF2. Only bare C atoms and chains become graphite, so any other fragments can jam the face, and delay that by over 100 K. Growth counts as self-limited at 500 to 525 °C in r²SCAN+rVV10, though it's unlimited at a lower temperature. Only thresholds tell the two apart, so it may still rise in step with the dose. At 100 °C in optB88-vdW, where no growth is given, Ni starts to deposit within 200 more cycles, though perhaps not as the pure film. A functional was run so long at one temperature at most, so growth may start late at others too. Near or below the simulated amounts of Ni* and Cl*, DFT's layers rebuild the face or react, so their saturation is unsure, and a real face may go on reacting.", "rev-vdW-DF2": {"outcomes": {"50 to 125 °C": "no growth of NiSi2", "150 to 225 °C": "unlimited growth, off the film's composition", "250 to 350 °C": "unlimited growth, off the film's composition, with solid C favoured", "375 to 425 °C": "unlimited growth, off the film's composition", "450 to 525 °C": "unlimited growth, off the film's composition, with solid C favoured", "550 °C": "unlimited growth, off the film's composition, with solid C favoured; a dose converts or removes nearly all of the main solid within reach, so the amounts may depend on that assumed depth", "575 to 650 °C": "unlimited growth, with solid C favoured; a dose converts or removes nearly all of the main solid within reach, so the amounts may depend on that assumed depth"}, "°C": [100, 150, 200, 250, 300, 350, 400], "Ni in a cycle": [0.065, 0.21, 2.0, 13, 68, 260, 750], "Si in a cycle": [0, 0, 0.065, 0.39, 1.7, 5.7, 17], "Ni from the precursor alone, with no sink for its carbon": [0.02, 0.21, 2.0, 13, 68, 270, 760], "Ni from the precursor alone, if its residues can form solids, and its carbon graphite, with no barrier": [0.02, 0.21, 2.0, 13, 68, 270, 750], "earlier_cycles_that_did_grow_where_the_last_doesn't,_if_ten_or_more": {"125 °C": 49}, "C left in broken ligands by its first dose": [18, 17, 15, 14, 7.8, 2.4, 0.48], "at_125_°C_where_the_cycles_give_no_growth": {"left_on_each_nm2": {"Ni*": 12, "Cl*": 7.8, "H*": 2.8, "cyclo[C(CHCH3)CHCHCHCH]*": 2.1}, "most_limiting_step": "cyclo[C(CHCH3)CHCHCHCH]* → cyclo[C(CHCH3)CHCHCHCH](g), in the dose and purge of Ni(EtCp)2. Its barrier on the bare face is 2.21 eV. Made ten times faster both ways, it raises the growth a few cycles later from 0.0041 to 0.036, the most of 19 tried that pile up no residue. Over the last 20 of 200 more cycles the mean growth is 0.17 with that haste, and 0.066 without."}}, "r²SCAN+rVV10": {"°C": [100, 150, 200, 250, 300, 350, 400], "Ni in a cycle": [0.019, 0.02, 0.011, 0.15, 1.1, 6.3, 22], "Si in a cycle": [0.013, 0, 0, 0.033, 0.24, 1.2, 3.8], "Ni from the precursor alone, with no sink for its carbon": [0, 0.0096, 0.02, 0.14, 1.1, 6.1, 22], "Ni from the precursor alone, if its residues can form solids, and its carbon graphite, with no barrier": [0, 0.0096, 0.02, 0.14, 1.1, 6.1, 22], "still_changing_in_the_last_cycle": "200 to 225 and 450 to 575 °C", "earlier_cycles_that_did_grow_where_the_last_doesn't,_if_ten_or_more": {"150 °C": 12, "175 °C": 17, "200 °C": 56, "225 °C": 21, "250 °C": 48}, "C left in broken ligands by its first dose": [18, 18, 18, 15, 11, 5.6, 5.2], "at_250_°C_where_the_cycles_give_no_growth": {"left_on_each_nm2": {"Ni*": 16, "Cl*": 6.8, "Ni(cyclo[C(CHCH3)CHCHCHCH])*": 2.0, "H*": 1.1}, "most_limiting_step": "cyclo[C(CHCH3)CHCHCHCH]* → cyclo[C(CHCH3)CHCHCHCH](g), in the dose and purge of Ni(EtCp)2. Its barrier on the bare face is 2.45 eV. Made ten times faster both ways, it raises the growth a few cycles later from 0.15 to 0.46, the most of 15 tried that pile up no residue. Over the last 20 of 200 more cycles the mean growth is 0.47 with that haste, and 0.15 without."}}, "optB88-vdW": {"outcomes": {"50 to 100 °C": "no growth of NiSi2", "125 to 225 °C": "unlimited growth, off the film's composition", "250 to 325 °C": "unlimited growth, off the film's composition, with solid C favoured", "350 to 500 °C": "unlimited growth, off the film's composition", "525 to 575 °C": "unlimited growth, off the film's composition, with solid C favoured", "600 to 650 °C": "unlimited growth, off the film's composition, with solid C favoured; a dose converts or removes nearly all of the main solid within reach, so the amounts may depend on that assumed depth"}, "°C": [100, 150, 200, 250, 300, 350, 400], "Ni in a cycle": [0, 0.92, 7.1, 44, 200, 730, 2000], "Si in a cycle": [0, 0, 0.06, 0.46, 2.3, 7.8, 22], "Ni from the precursor alone, with no sink for its carbon": [0.098, 0.92, 7.1, 44, 200, 740, 2000], "Ni from the precursor alone, if its residues can form solids, and its carbon graphite, with no barrier": [0.098, 0.92, 7.1, 44, 200, 740, 2000], "still_changing_in_the_last_cycle": "75 °C", "earlier_cycles_that_did_grow_where_the_last_doesn't,_if_ten_or_more": {"100 °C": 45}, "C left in broken ligands by its first dose": [24, 17, 13, 13, 7.0, 1.6, 0.19], "at_100_°C_where_the_cycles_give_no_growth": {"left_on_each_nm2": {"Ni*": 10, "Cl*": 7.8, "H*": 7.6, "cyclo[C(CHCH3)CHCHCHCH]*": 3.3}, "Ni in a cycle, as the mean of the last 20 of 200 more": 0.15, "most_limiting_step": "cyclo[C(CHCH3)CHCHCHCH]* → cyclo[C(CHCH3)CHCHCHCH](g), in the dose and purge of Ni(EtCp)2. Its barrier on the bare face is 2.22 eV. Made ten times faster both ways, it raises the growth a few cycles later from 0.0014 to 0.014, the most of 11 tried that pile up no residue. Over the last 20 of 200 more cycles the mean growth is 0.3 with that haste, and 0.15 without."}}, "RPBE": {"outcomes": {"50 to 650 °C": "no growth of NiSi2"}, "°C": [100, 150, 200, 250, 300, 350, 400], "Ni in a cycle": [0, 0, 0, 0, 0, 0, 0], "Si in a cycle": [0, 0, 0, 0, 0, 0, 0.0054], "Ni from the precursor alone, with no sink for its carbon": [0, 0, 0, 0, 0, 0, 0], "Ni from the precursor alone, if its residues can form solids, and its carbon graphite, with no barrier": [0, 0, 0, 0, 0, 0, 0], "still_changing_in_the_last_cycle": "475 and 625 °C", "C left in broken ligands by its first dose": [0, 0, 0, 0, 0, 0, 0], "at_400_°C_where_the_cycles_give_no_growth": {"left_on_each_nm2": {"Si*": 1.6}, "most_limiting_step": "Ni(EtCp)2* → Ni(cyclo[C(CHCH3)CHCHCHCH])(EtCp)* + H*, in the dose and purge of Ni(EtCp)2. Its barrier on the bare face is 0.62 eV. Made ten times faster both ways, it raises the growth a few cycles later from 1.6e-05 to 0.00012, the most of 18 tried that pile up no residue. Over the last 20 of 200 more cycles the mean growth is 0.00012 with that haste, and 1.7e-05 without."}}, "rev-vdW-DF2, if every adsorbate crowds every other": {"50 to 225 °C": "no growth of NiSi2", "250 to 325 °C": "self-limited growth, off the film's composition", "350 to 400 °C": "self-limited growth, off the film's composition; a dose converts or removes nearly all of the main solid within reach, so the amounts may depend on that assumed depth", "425 °C": "unlimited growth, off the film's composition; a dose converts or removes nearly all of the main solid within reach, so the amounts may depend on that assumed depth", "450 to 475 °C": "unlimited growth; a dose converts or removes nearly all of the main solid within reach, so the amounts may depend on that assumed depth", "500 to 650 °C": "no growth of NiSi2"}, "rev-vdW-DF2, if a metal atom can join or leave the film with one halogen, as at a kink": {"50 to 125 °C": "no growth of NiSi2", "150 to 225 °C": "unlimited growth, off the film's composition", "250 to 350 °C": "unlimited growth, off the film's composition, with solid C favoured", "375 to 425 °C": "unlimited growth, off the film's composition", "450 to 525 °C": "unlimited growth, off the film's composition, with solid C favoured", "550 °C": "unlimited growth, off the film's composition, with solid C favoured; a dose converts or removes nearly all of the main solid within reach, so the amounts may depend on that assumed depth", "575 to 650 °C": "unlimited growth, with solid C favoured; a dose converts or removes nearly all of the main solid within reach, so the amounts may depend on that assumed depth"}}, "one_simulated_cycle": {"about": "Cycle 100 of rev-vdW-DF2's simulation at 150 °C, on each nm². Only the largest amounts are given.", "doses": [{"dose": "Ni(EtCp)2", "gases_given_off_less_taken_up": {"cyclo[C(CHCH3)CHCHCHCH](g)": 0.42, "Ni(EtCp)2(g)": -0.21, "H2(g)": 0.077}, "left_after_its_purge": {"Ni*": 16, "Cl*": 6.1, "Ni(cyclo[C(CHCH3)CHCHCHCH])*": 2.0, "H*": 1.9, "NiCl*": 1.0, "cyclo[C(CHCH3)CHCHCHCH]*": 0.071}, "change_in_solids": {"Ni(s)": 0.23}}, {"dose": "SiH3Cl", "gases_given_off_less_taken_up": {"H2(g)": 0.13, "HCl(g)": 0.0052}, "left_after_its_purge": {"Ni*": 16, "Cl*": 6.1, "Ni(cyclo[C(CHCH3)CHCHCHCH])*": 2.0, "H*": 1.7, "NiCl*": 1.0}, "change_in_solids": {"Ni(s)": -0.033}}], "atoms_still_piling_up_in_each_cycle": {"Ni": 0.0058}}, "simulated_window_up_to_400_°C": {"rev-vdW-DF2": "none", "r²SCAN+rVV10": "none", "optB88-vdW": "none", "RPBE": "none", "agreement": "No functional has one.", "rev-vdW-DF2, if every adsorbate crowds every other": "none", "rev-vdW-DF2, if a metal atom can join or leave the film with one halogen, as at a kink": "none"}}